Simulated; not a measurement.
{"material": "amorphous As₃₈Ge₃₁Se₃₁", "family": "infrared chalcogenide glasses", "design": {"base": "Se", "second": "As", "second_percent": 38, "third": "Ge", "third_percent": 31, "fourth": null, "fourth_percent": 0}, "nominal_atomic_percent": {"As": 38.0, "Ge": 31.0, "Se": 31.0}, "method": "One cell of this glass, which learned potentials quenched from the melt and DFT then relaxed. One cell's values scatter about the glass's. The melts were cooled under a load, which was chosen to bring six trial glasses near their measured densities. So fast a quench leaves more disorder than a real glass has, and the composition may really crystallise or unmix. VASP then calculated the cells in r²SCAN+rVV10 at one k-point, without spin. A cell counts as relaxed if no force is over 0.15 eV/Å. A learned potential proposes how the ions follow a strain or a field, and directions in which it slides are pinned. That can leave one cell's modulus a fifth too high. The moduli are Voigt's averages, an upper bound. Neighbours are counted within 0.4 Å of the sum of their covalent radii but not across four-membered rings, and their means are over the atoms. The mean bond length averages each kind of bond's median. The formation energy is from the elements' crystals and molecules, whose runs had their own cutoff and k-meshes, with no correction. The electrons' responses are plain r²SCAN's. The spectrum is of independent electrons on a finer mesh, with the empty bands raised by HSE06's shift. Tauc's line is fitted where α is 100,000 to 400,000 per cm. The index is at 1550 nm, from that spectrum alone. The index leaves out the defects' absorption, below the Tauc gap or under 0.25 eV in r²SCAN. A nearly gapless cell's index can be a fifth from the others'.", "check_against_measurements": {"summary": "Against measurements on chalcogenide films and glasses, this method's mean error, and its root-mean-square error in a change, were: density 3% low and 4% (32 cases, and 1 with no value); Young's modulus 14% low and 20% (32 cases); index 7% high and 11% (18 cases); dielectric constant κ 4% high and 24% (8 cases, and 2 with no value); Tauc gap 22% low and 29% (27 cases). Over amorphous materials of all sorts, they were 1% high and 2% for 50 bond lengths, and 1% high and 13% for 53 coordination numbers. Between like materials the Tauc gap did no better than predicting no change. There were too few cases to judge dielectric constant κ. No formation energy or thermal conductivity was compared.", "properties": {"density": {"bar": "met", "least_change_taken_as_resolved": "10%"}, "Young's modulus": {"bar": "missed, with an error in a change of 20%, against a bar of 13% and 44% for predicting no change", "least_change_taken_as_resolved": "22%"}, "refractive index": {"bar": "missed, with an error in a change of 11%, against a bar of 3.5% and 22% for predicting no change", "least_change_taken_as_resolved": "13%"}, "mean bond length": {"bar": "missed, with an error in a change of 2.7% among films, against a bar of 2% and 22% for predicting no change", "least_change_taken_as_resolved": "4%"}, "mean coordination number": {"bar": "missed, with an error in a change of 13% (15% among films), against a bar of 10% and 69% for predicting no change", "least_change_taken_as_resolved": "17%"}}, "failed": {"Tauc gap, between like materials": "an error in a change of 29%, against a bar of 9% and 24% for predicting no change"}}, "atoms_in_the_cell": {"As": 38, "Ge": 31, "Se": 31}, "density_g_per_cm3": 4.787, "youngs_modulus_gpa": 32.851, "mean_coordination": 3.04, "mean_bond_length_angstrom": 2.456, "formation_energy_ev_per_atom": -0.035, "bulk_modulus_gpa": 24.533, "shear_modulus_gpa": 12.864, "failures": [], "structure_from_the_learned_potential": {"cubic_cell_side_angstrom": 13.804, "positions_angstrom": {"As": [[7.087, 3.359, 7.568], [1.705, 12.341, 6.721], [11.354, 6.883, 9.696], [11.754, 12.628, 6.937], [13.504, 13.511, 3.24], [9.53, 5.983, 8.297], [4.597, 5.635, 6.536], [9.581, 4.465, 1.129], [11.812, 13.335, 13.354], [10.755, 5.115, 12.835], [12.581, 4.074, 9.188], [9.484, 10.054, 8.049], [2.756, 11.243, 4.754], [13.19, 10.1, 13.023], [10.479, 6.3, 2.548], [13.707, 7.856, 12.083], [4.303, 12.968, 3.823], [10.807, 11.198, 5.121], [2.872, 7.429, 9.911], [1.064, 11.468, 2.861], [11.484, 2.971, 1.398], [7.925, 9.322, 9.839], [11.949, 7.591, 5.744], [1.843, 7.724, 5.866], [4.295, 7.854, 5.378], [2.94, 9.614, 8.751], [12.818, 9.755, 4.982], [2.165, 5.592, 7.152], [9.57, 7.216, 12.678], [4.214, 10.921, 10.401], [11.067, 4.348, 7.15], [11.343, 12.342, 3.025], [10.917, 10.084, 11.991], [13.575, 9.437, 9.024], [11.046, 7.871, 0.777], [2.349, 7.833, 12.305], [13.107, 7.258, 7.941], [6.649, 7.724, 8.506]], "Ge": [[10.04, 1.371, 0.031], [6.394, 10.779, 2.058], [9.4, 2.479, 7.423], [13.265, 6.608, 0.41], [6.155, 4.383, 12.604], [2.775, 10.242, 12.259], [1.365, 6.641, 3.697], [4.473, 0.746, 5.731], [13.495, 10.859, 7.064], [6.876, 13.711, 10.744], [12.825, 1.033, 11.706], [7.295, 6.472, 13.458], [6.64, 2.057, 5.512], [11.216, 9.35, 9.632], [0.312, 2.206, 8.635], [4.938, 9.117, 7.421], [4.75, 1.751, 0.402], [3.791, 0.693, 8.199], [5.256, 7.08, 10.395], [13.651, 13.502, 5.651], [1.058, 2.19, 12.508], [6.611, 11.387, 9.508], [4.308, 13.426, 10.486], [8.429, 7.63, 2.917], [9.723, 7.923, 6.739], [9.96, 0.518, 3.479], [1.312, 3.816, 5.553], [4.495, 4.48, 4.363], [1.587, 4.908, 0.139], [3.74, 11.234, 0.474], [11.203, 2.514, 10.476]], "Se": [[5.548, 4.732, 10.358], [11.169, 2.521, 3.722], [4.269, 4.204, 0.196], [1.21, 2.598, 0.998], [8.733, 0.689, 5.686], [5.856, 8.129, 12.464], [6.473, 11.972, 4.111], [0.516, 8.123, 2.088], [6.552, 6.577, 1.916], [13.482, 2.085, 6.275], [6.574, 3.548, 3.624], [3.077, 2.433, 4.449], [13.778, 0.087, 9.672], [4.331, 9.541, 2.033], [1.157, 4.332, 11.546], [2.184, 12.847, 1.244], [7.804, 7.808, 5.23], [6.832, 2.145, 12.856], [10.0, 0.951, 9.126], [3.133, 0.808, 12.266], [13.741, 4.73, 3.878], [8.459, 0.543, 1.724], [5.855, 11.323, 7.22], [9.416, 3.859, 11.254], [5.909, 12.172, 0.141], [10.339, 12.397, 11.717], [2.633, 2.784, 8.646], [8.558, 9.796, 1.794], [6.055, 1.611, 8.928], [3.386, 5.815, 2.716], [0.831, 11.447, 11.633]]}}, "structure_relaxed_by_dft": {"cubic_cell_side_angstrom": 13.782, "positions_angstrom": {"As": [[7.109, 3.194, 7.436], [1.742, 12.42, 6.806], [11.351, 6.896, 9.689], [11.668, 12.678, 6.902], [13.58, 13.513, 3.29], [9.511, 5.969, 8.336], [4.521, 5.51, 6.522], [9.471, 4.537, 1.092], [11.797, 13.267, 13.46], [10.684, 5.186, 12.807], [12.496, 4.057, 9.264], [9.434, 10.017, 8.001], [2.893, 11.383, 4.869], [13.158, 10.086, 13.004], [10.441, 6.325, 2.542], [13.645, 7.833, 12.034], [4.359, 13.108, 3.815], [10.858, 11.191, 5.076], [2.812, 7.411, 9.91], [1.138, 11.438, 3.026], [11.396, 3.019, 1.315], [7.935, 9.203, 9.838], [11.979, 7.564, 5.759], [1.828, 7.705, 5.855], [4.306, 7.781, 5.415], [2.997, 9.604, 8.788], [12.872, 9.736, 5.013], [2.088, 5.527, 7.084], [9.528, 7.337, 12.697], [4.251, 10.944, 10.411], [11.049, 4.271, 7.218], [11.447, 12.341, 2.973], [10.909, 10.032, 11.951], [13.602, 9.395, 9.013], [11.015, 7.975, 0.832], [2.306, 7.795, 12.306], [13.134, 7.209, 7.95], [6.646, 7.608, 8.494]], "Ge": [[9.974, 1.316, 0.032], [6.448, 10.851, 2.092], [9.426, 2.343, 7.415], [13.175, 6.586, 0.398], [6.113, 4.362, 12.674], [2.802, 10.212, 12.252], [1.367, 6.708, 3.639], [4.498, 1.034, 5.611], [13.449, 10.876, 7.111], [6.751, 0.122, 10.651], [12.795, 0.979, 11.757], [7.282, 6.488, 13.455], [6.838, 1.898, 5.262], [11.216, 9.385, 9.569], [0.255, 2.232, 8.627], [4.988, 9.075, 7.452], [4.781, 1.596, 0.408], [3.513, 0.464, 7.912], [5.194, 6.967, 10.357], [13.637, 13.55, 5.709], [1.071, 2.113, 12.508], [6.664, 11.339, 9.59], [4.199, 13.478, 10.301], [8.426, 7.692, 2.914], [9.723, 7.874, 6.721], [10.034, 0.498, 3.529], [1.246, 3.825, 5.427], [4.458, 4.503, 4.256], [1.605, 4.917, 0.133], [3.748, 11.217, 0.488], [11.113, 2.509, 10.608]], "Se": [[5.464, 4.611, 10.416], [11.16, 2.563, 3.65], [4.233, 4.037, 0.284], [1.12, 2.61, 1.017], [9.275, 0.337, 5.863], [5.773, 8.072, 12.39], [6.526, 12.124, 4.112], [0.591, 8.164, 1.967], [6.501, 6.744, 1.918], [13.373, 2.172, 6.255], [6.484, 3.61, 3.511], [2.905, 2.544, 4.191], [13.677, 0.092, 9.634], [4.368, 9.616, 2.125], [1.179, 4.241, 11.502], [2.119, 12.768, 1.261], [7.808, 7.924, 5.211], [6.821, 2.086, 12.778], [9.893, 0.94, 9.294], [3.109, 0.659, 12.288], [13.672, 4.832, 3.78], [8.463, 0.515, 1.792], [5.902, 11.289, 7.284], [9.338, 3.993, 11.206], [5.926, 12.145, 0.1], [10.133, 12.313, 12.036], [2.59, 2.661, 8.581], [8.636, 9.869, 1.812], [6.159, 1.201, 8.436], [3.425, 5.997, 2.688], [0.845, 11.417, 11.626]]}}, "run_times": ["melt and quench on a learned NEP in LAMMPS, and an anneal on PET-MAD-S 1.6, 6 runs (100 atoms): 1,113 to 1,692 s each on 4 vCPUs (AMD EPYC).", "r²SCAN+rVV10 relaxation in VASP, 6 runs (100 atoms): 284 to 802 s each on 16 vCPUs (AMD EPYC, Intel Xeon).", "r²SCAN response to a field in VASP, 4 runs (100 atoms): 1,277 to 2,892 s each on 16 vCPUs (AMD EPYC, Intel Xeon).", "r²SCAN+rVV10 force constants in VASP, 4 runs (100 atoms): 408 to 748 s each on 16 vCPUs (AMD EPYC, Intel Xeon).", "r²SCAN+rVV10 elastic constants in VASP, 6 runs (100 atoms): 665 to 1,054 s each on 16 vCPUs (AMD EPYC, Intel Xeon).", "HSE06 levels in VASP, 4 runs (100 atoms): 122 to 208 s each on 16 vCPUs (AMD EPYC, Intel Xeon).", "r²SCAN optical spectrum in VASP, 4 runs (100 atoms): 311 to 581 s each on 16 vCPUs (AMD EPYC, Intel Xeon)."]}